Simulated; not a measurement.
{"formula": "C32H24N2O14Rh2", "space_group": "P-1", "property": "effective masses", "method": {"name": "r²SCAN+rVV10 without spin–orbit coupling or phonons, as the bare bands' conductivity masses, averaged over each edge's carriers at 300 K", "program": "The DFT code and BoltzTraP2 26.3.1"}, "notes": ["A carrier's mass is the harmonic mean over directions.", "The distance to the next band is the least at one k-point, among the states within 0.1 eV of the edge.", "A density-of-states mass is that of one band with both spins which would hold as many carriers.", "The moments are held in their order, which a real crystal may have lost at 300 K. Another order, even of nearly the same energy, can halve or double a heavy mass.", "Values are capped at 50 mₑ. A heavier mass is only rough, and the interpolation's noise can make it far too light.", "Coordinates of k are in the reciprocal axes of the conventional cell.", "The remaining notes are on the crystal's structure and ground state.", "Where the moments lie on non-metals, the gap in r²SCAN+rVV10 can be far narrower than a hybrid functional's.", "r²SCAN+rVV10 can choose the wrong magnetic order, or give one to a crystal that really has none."], "caution": "Some of these results are doubtful; see the notes after them.", "values": {"electron_mass_mₑ": "over 50", "electron_masses_by_direction_mₑ": {"at 6° from b": "over 50", "at 16° from [1−11]": "over 50", "at 12° from [10−1]": "over 50"}, "electron_density_of_states_mass_mₑ": 14, "effective_density_of_conduction_states_at_300_K_per_cm3": 1.3e+21, "conduction_bottom_at": "zone-boundary point k = (0, 0.5, 0)", "distance_to_the_next_conduction_band_of_its_spin_eV": 0.0, "distance_to_the_conduction_bottom_of_the_other_spin_eV": 1.04, "hole_mass_mₑ": 2.4, "hole_masses_by_direction_mₑ": {"along a": 0.82, "across that direction": "over 50"}, "hole_density_of_states_mass_mₑ": 7.1, "effective_density_of_valence_states_at_300_K_per_cm3": 4.7e+20, "valence_top_at": "Γ", "distance_to_the_next_valence_band_of_its_spin_eV": 0.01, "distance_to_the_valence_top_of_the_other_spin_eV": 0.0}, "structure": {"cell": {"a": 9.475, "b": 10.157, "c": 10.212, "alpha": 76.36, "beta": 63.33, "gamma": 64.52}, "sites": [["N", "2i", 0.1464, 0.4873, 0.01], ["H", "2i", 0.0077, 0.0895, 0.8685], ["H", "2i", 0.0133, 0.3808, 0.8129], ["H", "2i", 0.0621, 0.6795, 0.7679], ["H", "2i", 0.1875, 0.8306, 0.8007], ["H", "2i", 0.2207, 0.0751, 0.6382], ["H", "2i", 0.2407, 0.2281, 0.4085], ["H", "2i", 0.2449, 0.2219, 0.1845], ["H", "2i", 0.2797, 0.3588, 0.831], ["H", "2i", 0.3932, 0.0583, 0.7705], ["H", "2i", 0.3885, 0.6573, 0.5643], ["H", "2i", 0.4218, 0.9636, 0.1186], ["H", "2i", 0.4117, 0.8066, 0.3309], ["Rh", "2i", 0.3764, 0.4897, 0.0053], ["C", "2i", 0.0081, 0.4343, 0.8962], ["C", "2i", 0.0168, 0.2089, 0.2005], ["C", "2i", 0.0547, 0.877, 0.8162], ["C", "2i", 0.0447, 0.9792, 0.1461], ["C", "2i", 0.154, 0.4217, 0.9064], ["C", "2i", 0.1885, 0.153, 0.1759], ["C", "2i", 0.216, 0.9211, 0.1249], ["C", "2i", 0.288, 1.0091, 0.1383], ["C", "2i", 0.3041, 0.1355, 0.5962], ["C", "2i", 0.3155, 0.2206, 0.4665], ["C", "2i", 0.3198, 0.7666, 0.0864], ["C", "2i", 0.4023, 0.1253, 0.6691], ["C", "2i", 0.4269, 0.295, 0.4081], ["C", "2i", 0.4451, 0.3798, 0.2655], ["C", "2i", 0.4745, 0.7154, 0.5184], ["C", "2i", 0.4874, 0.7996, 0.388], ["O", "2i", 0.0598, 1.0094, 0.498], ["O", "2i", 0.089, 0.6108, 0.489], ["O", "2i", 0.1927, 0.6672, 0.4229], ["O", "2i", 0.2436, 0.6952, 0.076], ["O", "2i", 0.3374, 0.4011, 0.2135], ["O", "2i", 0.4307, 0.5774, 0.7957], ["O", "2i", 0.4758, 0.7169, 0.0662]], "relaxed_in": "r²SCAN+rVV10", "starting_structure": "a measured one from the Crystallography Open Database"}, "ground_state": {"method": "r²SCAN+rVV10", "program": "dft", "energy_above_hull_meV_per_atom": 377, "magnetic_order": "ferromagnetic", "kind_of_order_is_decided_in_this_method": false}, "notes_on_the_results": {"notes": ["Electrons, whose edge lies at the zone-boundary point k = (0, 0.5, 0): 62 mₑ at 6° from b, 370 at 16° from [1−11] and 850 at 12° from [10−1], with a harmonic mean of 150. Their density-of-states mass, that of one band with both spins which would hold as many carriers as all their valleys do, is 13.9 mₑ. At the edge's own wavevector, the next band of its spin lies 0.05 eV higher. Among the states within 0.1 eV of the edge, that vertical distance falls to zero. The other spin's edge lies about 1.04 eV higher.", "The valence band comes within 0.02 eV of its top at the zone-boundary point k = (0, 0.5, 0) too.", "Holes, whose edge lies at Γ: 0.82 mₑ along a and over 1700 across that direction, with a harmonic mean of 2.45. Their band comes within 0.02 eV of that edge at the zone-boundary point k = (0, 0.5, 0), where the gap counts as direct. Their density-of-states mass, that of one band with both spins which would hold as many carriers as all their valleys do, is 7.10 mₑ. At the edge's own wavevector, the next band of its spin lies 0.09 eV lower. Among the states within 0.1 eV of the edge, that vertical distance falls to about 0.01 eV. The other spin's edge lies at about the same level.", "The gap of these bands, 0.54 eV, is well under HSE06's, 2.09, so their edges may be other states than the real ones, or have other shapes.", "A check of the slopes at some points suggests that the interpolation makes the holes about 9% too heavy.", "The remaining notes are on the crystal's structure and ground state.", "Its volume ends 5% smaller than in the measured structure from which it began. The calculation leaves out thermal and zero-point expansion.", "The magnetic order is undecided, since the lowest states are too close to rank with confidence."], "on_the_method": {"known_error": "We have no test on magnets or on bands as narrow as its electrons', whose masses depend strongly on the functional, and whose real carriers often hop as small polarons."}}, "run_times": {"this_property": ["r²SCAN+rVV10 single point with band energies, 6 runs (74 atoms, 4×4×4 k-mesh, spin-polarised): from 53 s (bands at 1 k-point) to 3.9 min (bands at 320 k-points) on 16 vCPUs (AMD EPYC), summing to 16 min.", "BoltzTraP2, band interpolation and Boltzmann transport (74 atoms, 12 bands, 519 irreducible k-points): 6 s on 4 vCPUs (Intel Xeon).", "Together these used 4.3 vCPU-hours."]}}